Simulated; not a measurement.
{"material": "RuAl on AlSb(110)", "family": "semiconductors under one contact", "design": {"semiconductor": "AlSb", "face": "(110)", "contact": "RuAl"}, "name": "RuAl on AlSb(110)", "semiconductor": "AlSb", "semiconductor_face": "(110)", "contact": "RuAl", "contact_structure": "CsCl type", "contact_space_group": "Pm-3m", "spin": "none, so any magnetic order is left out", "terminating_element": null, "segregated_element": null, "method": "Periodic cells of alternating semiconductor and contact, each with two interfaces and its own orientation of the contact, which takes the strain. The learned potential PET-MAD chose each cell's endings and arrangement. Our DFT code then relaxed all but the semiconductor's middle in r²SCAN (PAW, 480 eV). A barrier joins r²SCAN's Fermi level to the bulk's HSE06 band edges through the electrostatic potential in that middle, with spin–orbit coupling in the valence edge. It and the interface energy are means of the cell's two interfaces. The interface energy is against the bulk semiconductor and the strained contact, whose strain energy is the learned potential's, at the chemical potentials given, which are in the middle of any range that is left free, and against the pure element for any added atoms. That with no reservoir has each cell at the potentials that favour it least, of those that the two crystals allow. A relaxation has settled once its forces are under 0.12 eV/Å and the next step promises under 0.03 eV, or once they are under 0.35 eV/Å and two steps have gained under 0.03 eV.", "check_against_measurements": {"summary": "The calculated electron barriers were compared with 84 published values, for cleanly laid metals and a few silicides on 16 semiconductors, and their difference between two semiconductors under one contact was 0.42 eV off (root mean square), or 0.38 eV without two partly finished cases. Diamond, SiC, GaN and ZnO were then set aside, as their barriers had been 0.6 to 1.2 eV off in separate checks of changing the contact, and on the other eleven it was 0.30 eV off, against 0.58 eV for predicting none, with barriers that were 0.16 eV too low on average, and nearly 0.4 eV on ZnS, ZnTe and CdTe. The difference between two contacts on one III–V crystal was worse than predicting none, and so was that between two nitrides or other such compounds on Si or Ge. On Ge, counting a later comparison, six of the seven contacts that were calculated under 0.35 eV measure 0.49 to 0.60. The ordered alloys, InAs, GaSb, AlSb, AlP, BP, BAs, BeTe, CdSe, the polar faces of CdS, compound contacts on any of these but Si and Ge, hole barriers, interface energies and the effect of changing the face are unchecked.", "properties": {"electron barrier": {"bar": "missed, with an error in a change of 0.42 eV, against a bar of 0.40 and 1.50 for predicting no change, once two partly finished cases are counted", "least_change_taken_as_resolved": "0.45 eV"}}, "failed": {"a barrier's change between two contacts on one III–V crystal": "an error in a change of 0.22 eV, against a bar of 0.40 and 0.17 for predicting no change", "a barrier's change between two nitrides or other such compounds on Si or Ge": "an error in a change of 0.36 eV, against a bar of 0.40 and 0.26 for predicting no change"}}, "notes": ["every interface is clean and at 0 K; the search lets the outer 3 to 4 Å of each crystal mix, which for a reactive metal can take up most or all of the contact, as that may be only 11 Å thick", "the search is short and can miss the lowest arrangement, and the barriers have no image lowering or band bending", "the k-mesh is shifted to leave out the zone's centre, so states at a band's very edge aren't sampled; a negative barrier means that the Fermi level lies in the band, and its size is rough", "VASP supplied the band edges' small steps from the k-mesh to the true extrema, and the spin–orbit shift"], "electron_barrier_eV": 0.73, "hole_barrier_eV": 0.84, "hse06_band_gap_eV": 1.57, "interface_energy_J_per_m2": 0.71, "interface_energy_with_no_reservoir_J_per_m2": 0.98, "values_are": "means over the cells", "cells_without_a_result": 0, "barrier_standard_error_eV": 0.16, "barrier_standard_error_is": "from these cells' scatter", "chemical_potentials_against_the_elements_eV": {"Al": -0.27, "Sb": -0.27, "Ru": -1.16}, "cells": [{"contact_face": "(100)", "contact_strains_percent": [3.6, -2.3], "area_angstrom2": 54.0, "formula": "Al60Ru24Sb28", "electron_barrier_eV": 1.02, "hole_barrier_eV": 0.55, "interface_energy_J_per_m2": 0.71, "k_mesh": [4, 4, 1], "largest_force_eV_per_angstrom": 0.118, "relaxation_settled": true, "thickest_mixed_layer_angstrom": 0.0, "contact_atoms": 54, "contact_atoms_over_3.6_angstrom_from_the_semiconductors": 40, "structure_from_the_learned_potential": {"lattice_angstrom": [[0.0, 6.18, 0.0], [-8.74, 0.0, 0.0], [-3.671, -0.012, 45.582]], "species": ["Al", "Al", "Al", "Al", "Al", "Al", "Ru", "Ru", "Ru", "Ru", "Ru", "Ru", "Al", "Al", "Al", "Al", "Al", "Al", "Al", "Al", "Al", "Sb", "Sb", "Al", "Sb", "Sb", "Al", "Sb", "Al", "Al", "Sb", "Al", "Al", "Sb", "Sb", "Al", "Al", "Sb", "Sb", "Al", "Al", "Sb", "Sb", "Al", "Al", "Sb", "Sb", "Al", "Al", "Sb", "Sb", "Al", "Al", "Sb", "Sb", "Al", "Al", "Sb", "Sb", "Sb", "Al", "Sb", "Al", "Sb", "Al", "Al", "Sb", "Al", "Sb", "Sb", "Al", "Sb", "Sb", "Al", "Al", "Al", "Al", "Al", "Al", "Al", "Al", "Al", "Ru", "Ru", "Ru", "Ru", "Ru", "Ru", "Al", "Al", "Al", "Al", "Al", "Al", "Ru", "Ru", "Ru", "Ru", "Ru", "Ru", "Al", "Al", "Al", "Al", "Al", "Al", "Ru", "Ru", "Ru", "Ru", "Ru", "Ru"], "cartesian_positions_angstrom": [[-8.734, 2.294, -19.873], [-8.734, 5.441, -19.873], [-2.924, 5.445, -19.838], [-5.802, 5.445, -19.839], [-2.907, 2.293, -19.829], [-5.819, 2.293, -19.83], [-1.437, 3.884, -18.385], [-7.294, 3.884, -18.388], [-4.364, 3.852, -18.354], [-1.441, 0.749, -18.289], [-7.289, 0.751, -18.29], [-4.364, 0.822, -18.095], [-8.734, 2.352, -17.061], [-5.832, 5.333, -17.01], [-2.898, 5.333, -17.002], [-2.776, 2.412, -16.975], [-5.953, 2.415, -16.978], [-8.733, 5.376, -16.899], [-4.367, 1.135, -15.424], [-6.361, 3.001, -14.31], [-2.363, 3.0, -14.307], [0.01, 4.451, -14.306], [-4.359, 4.903, -14.142], [0.008, 6.12, -12.15], [-2.159, 1.551, -12.025], [-6.562, 1.552, -12.026], [-4.363, 0.071, -11.843], [0.006, 4.686, -9.869], [-2.136, 3.093, -9.834], [-6.596, 3.092, -9.832], [-4.365, 4.579, -9.785], [0.001, 6.182, -7.646], [-4.368, 6.18, -7.64], [-2.178, 1.546, -7.651], [-6.556, 1.545, -7.65], [-2.185, 3.09, -5.463], [-6.555, 3.09, -5.463], [-4.37, 4.635, -5.463], [0.0, 4.635, -5.463], [0.0, 0.0, -3.278], [-4.37, 0.0, -3.278], [-2.185, 1.545, -3.278], [-6.555, 1.545, -3.278], [-6.555, 3.09, -1.092], [-2.185, 3.09, -1.092], [0.0, 4.635, -1.092], [-4.37, 4.635, -1.092], [-4.37, 0.0, 1.092], [0.0, 0.0, 1.092], [-6.555, 1.545, 1.092], [-2.185, 1.545, 1.092], [-2.185, 3.09, 3.278], [-6.555, 3.09, 3.278], [-4.37, 4.635, 3.278], [0.0, 4.635, 3.278], [0.0, 0.0, 5.463], [-4.37, 0.0, 5.463], [-2.185, 1.545, 5.463], [-6.555, 1.545, 5.463], [-8.739, 4.635, 7.651], [-2.189, 3.088, 7.64], [-4.376, 4.635, 7.651], [-6.56, 3.092, 7.645], [-2.19, 1.489, 9.787], [-4.421, 6.182, 9.833], [-8.703, 6.181, 9.833], [-6.56, 1.594, 9.866], [-2.194, 3.161, 11.848], [-8.729, 4.638, 12.025], [-4.395, 4.64, 12.025], [-6.564, 3.028, 12.146], [-2.196, 1.803, 14.144], [-6.568, 1.36, 14.301], [-4.203, 6.086, 14.31], [-0.195, 6.081, 14.31], [-2.205, 4.217, 15.421], [-6.574, 2.275, 16.894], [-0.615, 5.492, 16.974], [-3.793, 5.494, 16.974], [-0.738, 2.234, 16.999], [-3.67, 2.234, 17.002], [-6.576, 5.433, 17.06], [-2.204, 3.901, 18.097], [-5.129, 3.83, 18.289], [-8.02, 3.828, 18.29], [-2.204, 0.751, 18.352], [-8.016, 0.785, 18.384], [-5.133, 0.784, 18.384], [-0.748, 5.372, 19.828], [-3.661, 5.372, 19.828], [-0.765, 2.343, 19.838], [-3.644, 2.344, 19.838], [-6.575, 2.339, 19.872], [-6.575, 5.373, 19.872], [-8.04, 3.857, 21.312], [-5.113, 3.858, 21.311], [-2.206, 3.862, 21.283], [-8.037, 0.766, 21.317], [-5.115, 0.766, 21.315], [-2.206, 0.766, 21.299], [-0.748, 5.403, 22.792], [-6.582, 5.402, 22.793], [-3.66, 5.403, 22.789], [-0.751, 2.312, 22.79], [-6.58, 2.313, 22.792], [-3.658, 2.312, 22.788], [-8.034, 3.856, 24.283], [-5.124, 3.856, 24.268], [-2.203, 3.856, 24.264], [-8.034, 0.771, 24.299], [-5.128, 0.767, 24.271], [-2.2, 0.767, 24.27]]}, "structure_relaxed_in_r2scan": {"lattice_angstrom": [[0.0, 6.18, 0.0], [-8.74, 0.0, 0.0], [-3.666, -0.01, 45.58]], "species": ["Al", "Al", "Al", "Al", "Al", "Al", "Ru", "Ru", "Ru", "Ru", "Ru", "Ru", "Al", "Al", "Al", "Al", "Al", "Al", "Al", "Al", "Al", "Sb", "Sb", "Al", "Sb", "Sb", "Al", "Sb", "Al", "Al", "Sb", "Al", "Al", "Sb", "Sb", "Al", "Al", "Sb", "Sb", "Al", "Al", "Sb", "Sb", "Al", "Al", "Sb", "Sb", "Al", "Al", "Sb", "Sb", "Al", "Al", "Sb", "Sb", "Al", "Al", "Sb", "Sb", "Sb", "Al", "Sb", "Al", "Sb", "Al", "Al", "Sb", "Al", "Sb", "Sb", "Al", "Sb", "Sb", "Al", "Al", "Al", "Al", "Al", "Al", "Al", "Al", "Al", "Ru", "Ru", "Ru", "Ru", "Ru", "Ru", "Al", "Al", "Al", "Al", "Al", "Al", "Ru", "Ru", "Ru", "Ru", "Ru", "Ru", "Al", "Al", "Al", "Al", "Al", "Al", "Ru", "Ru", "Ru", "Ru", "Ru", "Ru"], "cartesian_positions_angstrom": [[-8.736, 2.287, -19.868], [-8.732, 5.445, -19.866], [-2.933, 5.462, -19.838], [-5.794, 5.465, -19.838], [-2.901, 2.276, -19.827], [-5.824, 2.272, -19.826], [-1.437, 3.896, -18.394], [-7.288, 3.894, -18.392], [-4.366, 3.842, -18.379], [-1.441, 0.742, -18.306], [-7.288, 0.743, -18.306], [-4.362, 0.834, -18.104], [-8.735, 2.325, -17.118], [-5.816, 5.347, -17.052], [-2.912, 5.342, -17.05], [-2.768, 2.412, -17.002], [-5.958, 2.407, -17.0], [-8.734, 5.392, -16.909], [-4.36, 1.14, -15.435], [-6.366, 2.981, -14.312], [-2.352, 2.98, -14.314], [0.011, 4.448, -14.289], [-4.358, 4.918, -14.178], [0.009, 6.109, -12.122], [-2.161, 1.554, -12.018], [-6.562, 1.554, -12.018], [-4.361, 0.058, -11.851], [0.006, 4.68, -9.846], [-2.138, 3.092, -9.829], [-6.591, 3.091, -9.829], [-4.364, 4.582, -9.784], [0.003, 6.189, -7.64], [-4.367, 6.179, -7.64], [-2.179, 1.545, -7.646], [-6.555, 1.545, -7.646], [-2.185, 3.09, -5.463], [-6.555, 3.09, -5.463], [-4.37, 4.635, -5.463], [0.0, 4.635, -5.463], [0.0, 0.0, -3.278], [-4.37, 0.0, -3.278], [-2.185, 1.545, -3.278], [-6.555, 1.545, -3.278], [-6.555, 3.09, -1.092], [-2.185, 3.09, -1.092], [0.0, 4.635, -1.092], [-4.37, 4.635, -1.092], [-4.37, 0.0, 1.092], [0.0, 0.0, 1.092], [-6.555, 1.545, 1.092], [-2.185, 1.545, 1.092], [-2.185, 3.09, 3.278], [-6.555, 3.09, 3.278], [-4.37, 4.635, 3.278], [0.0, 4.635, 3.278], [0.0, 0.0, 5.463], [-4.37, 0.0, 5.463], [-2.185, 1.545, 5.463], [-6.555, 1.545, 5.463], [-8.741, 4.636, 7.647], [-2.188, 3.09, 7.639], [-4.376, 4.636, 7.647], [-6.558, 3.099, 7.64], [-2.19, 1.494, 9.783], [-4.417, 6.182, 9.828], [-8.704, 6.183, 9.829], [-6.56, 1.59, 9.846], [-2.194, 3.148, 11.853], [-8.734, 4.644, 12.018], [-4.393, 4.645, 12.017], [-6.564, 3.021, 12.12], [-2.197, 1.821, 14.177], [-6.569, 1.363, 14.29], [-4.209, 6.07, 14.314], [-0.188, 6.068, 14.314], [-2.204, 4.224, 15.433], [-6.57, 2.294, 16.91], [-0.607, 5.488, 16.999], [-3.796, 5.494, 17.002], [-0.751, 2.248, 17.05], [-3.654, 2.244, 17.052], [-6.571, 5.4, 17.115], [-2.203, 3.916, 18.104], [-5.123, 3.823, 18.307], [-8.019, 3.822, 18.306], [-2.199, 0.742, 18.378], [-8.017, 0.794, 18.39], [-5.129, 0.796, 18.392], [-0.741, 5.354, 19.826], [-3.665, 5.357, 19.827], [-0.772, 2.364, 19.837], [-3.633, 2.362, 19.838], [-6.574, 2.344, 19.866], [-6.571, 5.368, 19.866], [-8.035, 3.858, 21.33], [-5.11, 3.855, 21.336], [-2.203, 3.867, 21.32], [-8.039, 0.766, 21.308], [-5.106, 0.768, 21.312], [-2.205, 0.766, 21.301], [-0.743, 5.404, 22.793], [-6.579, 5.404, 22.787], [-3.657, 5.401, 22.792], [-0.75, 2.314, 22.787], [-6.576, 2.312, 22.788], [-3.654, 2.314, 22.793], [-8.028, 3.855, 24.279], [-5.127, 3.858, 24.268], [-2.194, 3.856, 24.272], [-8.029, 0.776, 24.259], [-5.123, 0.765, 24.243], [-2.198, 0.768, 24.249]]}}, {"contact_face": "(110)", "contact_strains_percent": [3.6, 3.6], "area_angstrom2": 54.0, "formula": "Al57Ru25Sb24", "electron_barrier_eV": 0.47, "hole_barrier_eV": 1.1, "interface_energy_J_per_m2": 0.65, "k_mesh": [4, 4, 1], "largest_force_eV_per_angstrom": 0.083, "relaxation_settled": true, "thickest_mixed_layer_angstrom": 0.8, "contact_atoms": 53, "contact_atoms_over_3.6_angstrom_from_the_semiconductors": 32, "structure_from_the_learned_potential": {"lattice_angstrom": [[4.37, 6.18, 0.0], [-4.37, 6.18, 0.0], [-2.205, -0.11, 41.253]], "species": ["Al", "Al", "Al", "Al", "Ru", "Ru", "Ru", "Ru", "Al", "Al", "Al", "Al", "Al", "Ru", "Ru", "Ru", "Al", "Al", "Al", "Al", "Sb", "Sb", "Sb", "Sb", "Al", "Al", "Al", "Sb", "Sb", "Al", "Al", "Al", "Sb", "Sb", "Al", "Al", "Sb", "Sb", "Al", "Al", "Sb", "Sb", "Al", "Al", "Sb", "Sb", "Al", "Al", "Sb", "Sb", "Al", "Al", "Sb", "Sb", "Al", "Sb", "Sb", "Al", "Al", "Al", "Sb", "Sb", "Sb", "Sb", "Al", "Al", "Al", "Ru", "Ru", "Al", "Al", "Al", "Al", "Al", "Ru", "Ru", "Ru", "Ru", "Al", "Al", "Al", "Al", "Ru", "Al", "Ru", "Al", "Ru", "Al", "Ru", "Al", "Ru", "Al", "Ru", "Al", "Ru", "Al", "Ru", "Al", "Ru", "Al", "Ru", "Al", "Ru", "Al", "Ru", "Al"], "cartesian_positions_angstrom": [[0.012, 12.184, -16.788], [0.012, 3.147, -16.77], [0.011, 6.133, -16.587], [0.011, 9.213, -16.58], [2.198, 4.578, -16.614], [-2.173, 4.578, -16.613], [-2.196, 7.672, -16.433], [2.218, 7.672, -16.431], [0.009, 1.467, -14.813], [2.064, 5.976, -14.578], [-2.046, 5.976, -14.578], [-2.064, 9.36, -14.559], [2.081, 9.36, -14.56], [0.009, 4.391, -14.435], [0.009, 11.019, -14.427], [0.007, 7.682, -14.056], [-0.002, 2.952, -12.519], [0.011, 9.644, -12.497], [0.015, 5.697, -12.401], [0.013, 12.355, -12.402], [2.003, 7.644, -11.899], [-1.989, 7.643, -11.9], [0.008, 4.566, -9.906], [0.004, 10.977, -9.905], [2.104, 9.305, -9.776], [-2.094, 9.299, -9.772], [0.004, 6.136, -7.662], [2.155, 7.716, -7.642], [-2.146, 7.712, -7.638], [0.002, 0.056, -7.604], [-2.185, 9.27, -5.463], [-2.185, 3.09, -5.463], [0.0, 10.816, -5.463], [0.0, 4.635, -5.463], [0.0, 0.0, -3.278], [0.0, 6.18, -3.278], [-2.185, 7.725, -3.278], [2.185, 7.725, -3.278], [-2.185, 9.27, -1.092], [-2.185, 3.09, -1.092], [0.0, 10.816, -1.092], [0.0, 4.635, -1.092], [0.0, 0.0, 1.092], [0.0, 6.18, 1.092], [-2.185, 7.725, 1.092], [2.185, 7.725, 1.092], [2.185, 3.09, 3.278], [-2.185, 3.09, 3.278], [0.0, 10.816, 3.278], [0.0, 4.635, 3.278], [0.0, 0.0, 5.463], [0.0, 6.18, 5.463], [-2.185, 7.725, 5.463], [2.185, 7.725, 5.463], [2.183, 9.278, 7.621], [-0.003, 10.798, 7.636], [0.002, 4.618, 7.636], [-2.188, 9.255, 7.657], [-0.053, 6.208, 9.761], [-4.326, 6.208, 9.762], [2.181, 7.709, 9.847], [-2.189, 7.791, 9.919], [-0.12, 4.608, 11.934], [0.108, 10.783, 11.934], [-2.191, 9.126, 12.286], [2.19, 8.904, 12.308], [2.184, 6.142, 12.471], [-2.192, 4.679, 14.016], [2.183, 7.602, 14.315], [-2.186, 7.376, 14.335], [0.187, 5.962, 14.452], [4.18, 5.966, 14.453], [0.156, 9.114, 14.451], [-0.161, 2.931, 14.454], [-0.119, 7.569, 16.323], [0.108, 1.389, 16.329], [-0.02, 4.465, 16.378], [0.012, 10.645, 16.381], [2.181, 6.029, 16.436], [2.181, 9.136, 16.441], [-2.19, 9.18, 16.478], [-2.19, 5.903, 16.505], [-2.191, 4.442, 18.512], [0.002, 2.911, 18.475], [-2.19, 7.552, 18.468], [-0.006, 6.029, 18.471], [2.18, 4.496, 18.463], [-0.013, 9.09, 18.475], [2.179, 7.567, 18.455], [-0.006, 12.209, 18.472], [-0.008, 10.65, 20.533], [2.179, 9.082, 20.541], [-0.01, 1.379, 20.536], [-2.191, 6.052, 20.521], [-0.005, 4.47, 20.533], [-2.192, 9.074, 20.504], [-0.002, 7.558, 20.536], [2.179, 6.028, 20.526], [2.178, 4.414, 22.53], [-0.008, 9.076, 22.601], [2.178, 7.558, 22.605], [-0.006, 12.22, 22.6], [-2.192, 4.518, 22.538], [-0.007, 2.897, 22.6], [-2.193, 7.561, 22.624], [-0.009, 6.041, 22.601]]}, "structure_relaxed_in_r2scan": {"lattice_angstrom": [[4.37, 6.18, 0.0], [-4.37, 6.18, 0.0], [-2.203, -0.085, 41.244]], "species": ["Al", "Al", "Al", "Al", "Ru", "Ru", "Ru", "Ru", "Al", "Al", "Al", "Al", "Al", "Ru", "Ru", "Ru", "Al", "Al", "Al", "Al", "Sb", "Sb", "Sb", "Sb", "Al", "Al", "Al", "Sb", "Sb", "Al", "Al", "Al", "Sb", "Sb", "Al", "Al", "Sb", "Sb", "Al", "Al", "Sb", "Sb", "Al", "Al", "Sb", "Sb", "Al", "Al", "Sb", "Sb", "Al", "Al", "Sb", "Sb", "Al", "Sb", "Sb", "Al", "Al", "Al", "Sb", "Sb", "Sb", "Sb", "Al", "Al", "Al", "Ru", "Ru", "Al", "Al", "Al", "Al", "Al", "Ru", "Ru", "Ru", "Ru", "Al", "Al", "Al", "Al", "Ru", "Al", "Ru", "Al", "Ru", "Al", "Ru", "Al", "Ru", "Al", "Ru", "Al", "Ru", "Al", "Ru", "Al", "Ru", "Al", "Ru", "Al", "Ru", "Al", "Ru", "Al"], "cartesian_positions_angstrom": [[0.008, 12.141, -16.811], [0.008, 3.13, -16.779], [0.008, 6.102, -16.573], [0.008, 9.183, -16.572], [2.197, 4.547, -16.594], [-2.18, 4.547, -16.594], [-2.218, 7.636, -16.42], [2.234, 7.636, -16.42], [0.008, 1.426, -14.827], [2.034, 5.943, -14.574], [-2.018, 5.943, -14.574], [-2.044, 9.328, -14.561], [2.06, 9.328, -14.56], [0.008, 4.299, -14.418], [0.008, 11.058, -14.433], [0.007, 7.627, -14.042], [0.006, 2.816, -12.554], [0.006, 9.642, -12.547], [0.01, 5.617, -12.414], [0.009, 12.393, -12.42], [1.942, 7.621, -11.837], [-1.927, 7.619, -11.835], [0.005, 4.574, -9.896], [0.004, 11.063, -9.912], [2.076, 9.35, -9.78], [-2.069, 9.348, -9.779], [0.003, 6.146, -7.67], [2.146, 7.747, -7.638], [-2.14, 7.746, -7.636], [0.002, 0.086, -7.607], [-2.185, 9.27, -5.463], [-2.185, 3.09, -5.463], [0.0, 10.816, -5.463], [0.0, 4.635, -5.463], [0.0, 0.0, -3.278], [0.0, 6.18, -3.278], [-2.185, 7.725, -3.278], [2.185, 7.725, -3.278], [-2.185, 9.27, -1.092], [-2.185, 3.09, -1.092], [0.0, 10.816, -1.092], [0.0, 4.635, -1.092], [0.0, 0.0, 1.092], [0.0, 6.18, 1.092], [-2.185, 7.725, 1.092], [2.185, 7.725, 1.092], [2.185, 3.09, 3.278], [-2.185, 3.09, 3.278], [0.0, 10.816, 3.278], [0.0, 4.635, 3.278], [0.0, 0.0, 5.463], [0.0, 6.18, 5.463], [-2.185, 7.725, 5.463], [2.185, 7.725, 5.463], [2.182, 9.297, 7.622], [-0.01, 10.823, 7.632], [0.004, 4.642, 7.632], [-2.188, 9.263, 7.672], [-0.034, 6.231, 9.775], [-4.346, 6.231, 9.776], [2.18, 7.778, 9.845], [-2.19, 7.804, 9.92], [-0.12, 4.574, 11.901], [0.103, 10.753, 11.902], [-2.194, 9.104, 12.318], [2.179, 8.883, 12.321], [2.177, 6.08, 12.54], [-2.193, 4.673, 14.005], [2.177, 7.591, 14.307], [-2.192, 7.389, 14.385], [0.17, 5.949, 14.459], [4.185, 5.949, 14.46], [0.164, 9.117, 14.473], [-0.179, 2.935, 14.473], [-0.144, 7.55, 16.306], [0.127, 1.37, 16.307], [-0.034, 4.456, 16.376], [0.017, 10.636, 16.377], [2.177, 6.002, 16.423], [2.177, 9.116, 16.44], [-2.194, 9.194, 16.49], [-2.194, 5.87, 16.53], [-2.194, 4.42, 18.524], [0.005, 2.9, 18.471], [-2.194, 7.539, 18.449], [-0.012, 6.02, 18.469], [2.176, 4.491, 18.466], [-0.023, 9.079, 18.471], [2.176, 7.554, 18.436], [-0.006, 12.2, 18.469], [-0.01, 10.641, 20.542], [2.176, 9.061, 20.544], [-0.022, 1.37, 20.529], [-2.194, 6.059, 20.515], [-0.008, 4.461, 20.542], [-2.194, 9.043, 20.494], [0.003, 7.55, 20.529], [2.176, 6.038, 20.523], [2.175, 4.394, 22.511], [-0.006, 9.059, 22.602], [2.175, 7.555, 22.613], [-0.012, 12.224, 22.602], [-2.195, 4.527, 22.537], [-0.014, 2.879, 22.602], [-2.195, 7.555, 22.629], [-0.008, 6.044, 22.602]]}}, {"contact_face": "(110)", "contact_strains_percent": [3.6, 3.6], "area_angstrom2": 81.0, "formula": "Al81Ru38Sb36", "electron_barrier_eV": 0.7, "hole_barrier_eV": 0.87, "interface_energy_J_per_m2": 0.76, "k_mesh": [4, 4, 1], "largest_force_eV_per_angstrom": 0.118, "relaxation_settled": true, "thickest_mixed_layer_angstrom": 0.5, "contact_atoms": 80, "contact_atoms_over_3.6_angstrom_from_the_semiconductors": 53, "structure_from_the_learned_potential": {"lattice_angstrom": [[4.37, 6.18, 0.0], [-8.74, 6.18, 0.0], [-0.081, 1.819, 40.787]], "species": ["Al", "Al", "Al", "Al", "Al", "Al", "Ru", "Ru", "Ru", "Ru", "Ru", "Ru", "Al", "Al", "Al", "Al", "Al", "Al", "Al", "Al", "Ru", "Ru", "Sb", "Al", "Al", "Sb", "Sb", "Al", "Al", "Sb", "Al", "Al", "Sb", "Sb", "Sb", "Al", "Sb", "Sb", "Al", "Al", "Al", "Al", "Al", "Sb", "Sb", "Sb", "Al", "Al", "Al", "Sb", "Sb", "Sb", "Al", "Al", "Al", "Sb", "Sb", "Sb", "Al", "Al", "Al", "Sb", "Sb", "Sb", "Al", "Al", "Al", "Sb", "Sb", "Sb", "Al", "Al", "Al", "Sb", "Sb", "Sb", "Sb", "Sb", "Al", "Al", "Al", "Sb", "Al", "Al", "Sb", "Sb", "Sb", "Al", "Sb", "Sb", "Sb", "Al", "Al", "Al", "Al", "Ru", "Ru", "Ru", "Ru", "Ru", "Al", "Al", "Ru", "Al", "Al", "Al", "Al", "Ru", "Ru", "Al", "Al", "Al", "Ru", "Ru", "Ru", "Al", "Al", "Al", "Ru", "Ru", "Al", "Ru", "Al", "Ru", "Al", "Ru", "Al", "Ru", "Al", "Ru", "Al", "Ru", "Al", "Ru", "Al", "Ru", "Al", "Ru", "Al", "Ru", "Al", "Ru", "Al", "Ru", "Al", "Ru", "Al", "Ru", "Al", "Ru", "Al", "Ru", "Al", "Ru", "Al"], "cartesian_positions_angstrom": [[-5.158, 6.572, -16.406], [-1.97, 7.683, -16.35], [2.157, 4.462, -16.356], [-0.617, 3.543, -16.33], [0.873, 8.655, -16.331], [-3.443, 11.74, -16.324], [0.09, 6.101, -16.265], [-7.273, 8.103, -16.192], [3.058, 7.005, -16.157], [-1.282, 10.195, -16.131], [-2.842, 5.188, -16.071], [-4.176, 9.168, -15.98], [-3.666, 7.015, -14.368], [1.492, 6.594, -14.356], [-5.86, 8.603, -14.344], [-1.238, 5.276, -14.305], [-5.108, 11.215, -14.26], [-0.449, 1.97, -14.16], [-4.159, 4.229, -14.146], [-2.602, 9.751, -14.114], [0.927, 4.146, -14.024], [-6.012, 6.036, -13.839], [-2.807, 2.304, -12.392], [-3.527, 11.766, -12.274], [0.273, 5.825, -12.114], [-7.213, 8.218, -12.109], [-2.151, 7.526, -12.089], [-4.578, 6.056, -11.93], [-2.234, 3.152, -9.897], [-4.293, 10.787, -9.893], [-2.18, 9.151, -9.854], [2.183, 3.175, -9.766], [-0.009, 4.686, -9.74], [-4.446, 4.635, -9.702], [-2.159, 1.557, -7.722], [-4.353, 12.345, -7.676], [-6.556, 7.733, -7.658], [-2.193, 7.698, -7.63], [0.012, 6.226, -7.588], [-4.391, 6.205, -7.58], [-2.185, 9.27, -5.463], [-6.555, 9.27, -5.463], [-2.185, 3.09, -5.463], [-4.37, 4.635, -5.463], [-4.37, 10.816, -5.463], [0.0, 4.635, -5.463], [-4.37, 6.18, -3.278], [-4.37, 12.361, -3.278], [0.0, 6.18, -3.278], [-2.185, 7.725, -3.278], [-6.555, 7.725, -3.278], [2.185, 7.725, -3.278], [-2.185, 9.27, -1.092], [-6.555, 9.27, -1.092], [-2.185, 3.09, -1.092], [-4.37, 4.635, -1.092], [-4.37, 10.816, -1.092], [0.0, 4.635, -1.092], [-4.37, 6.18, 1.092], [-8.74, 6.18, 1.092], [0.0, 6.18, 1.092], [-2.185, 7.725, 1.092], [-6.555, 7.725, 1.092], [2.185, 7.725, 1.092], [-2.185, 9.27, 3.278], [-6.555, 9.27, 3.278], [-2.185, 3.09, 3.278], [-4.37, 4.635, 3.278], [-4.37, 10.816, 3.278], [0.0, 4.635, 3.278], [-4.37, 6.18, 5.463], [-8.74, 6.18, 5.463], [0.0, 6.18, 5.463], [-2.185, 7.725, 5.463], [-6.555, 7.725, 5.463], [2.185, 7.725, 5.463], [-4.332, 10.75, 7.583], [-0.035, 4.585, 7.629], [2.181, 3.108, 7.63], [-2.12, 9.275, 7.629], [-2.233, 3.092, 7.642], [-4.356, 4.694, 7.697], [-0.017, 0.01, 9.655], [-0.063, 6.145, 9.765], [2.13, 7.69, 9.842], [-6.537, 7.753, 9.85], [-2.124, 7.849, 9.868], [-4.273, 6.228, 9.92], [-4.384, 11.01, 11.994], [-0.281, 4.639, 12.016], [-3.806, 4.567, 12.015], [-2.07, 9.21, 12.216], [2.054, 6.632, 12.305], [0.706, 1.885, 12.319], [-5.275, 8.284, 12.324], [-2.14, 4.822, 13.999], [-0.622, 0.612, 14.031], [-3.66, 8.969, 14.059], [-5.063, 3.743, 14.117], [0.712, 5.891, 14.172], [-1.446, 7.378, 14.285], [-4.349, 6.383, 14.29], [-6.55, 7.908, 14.294], [-7.153, 5.347, 14.324], [-2.865, 2.237, 14.339], [2.802, 4.282, 14.361], [0.01, 3.258, 14.442], [-2.898, 6.874, 16.269], [-4.345, 10.977, 16.282], [-3.598, 4.301, 16.262], [2.223, 6.358, 16.276], [-2.173, 9.436, 16.273], [0.013, 7.911, 16.309], [-1.451, 2.742, 16.324], [-5.777, 5.816, 16.322], [-0.735, 5.34, 16.295], [-5.05, 8.427, 16.317], [0.716, 1.169, 16.328], [1.46, 3.796, 16.377], [-6.534, 7.892, 18.359], [2.962, 4.298, 18.382], [-2.176, 4.811, 18.34], [-1.446, 7.38, 18.358], [-0.724, 0.679, 18.354], [0.001, 3.256, 18.392], [-3.607, 8.931, 18.351], [-7.278, 5.319, 18.367], [-5.081, 3.78, 18.352], [-4.332, 6.361, 18.365], [0.745, 5.843, 18.359], [-2.908, 2.232, 18.374], [-5.806, 5.841, 20.413], [-5.056, 8.422, 20.402], [-1.449, 2.738, 20.428], [-0.732, 5.316, 20.386], [-4.348, 10.982, 20.442], [0.712, 1.186, 20.395], [-2.896, 6.879, 20.427], [-2.171, 9.446, 20.415], [0.011, 7.899, 20.421], [-3.61, 4.303, 20.396], [1.477, 3.772, 20.417], [2.216, 6.351, 20.414], [-5.054, 3.806, 22.441], [-4.337, 6.37, 22.49], [-0.7, 0.633, 22.509], [0.001, 3.245, 22.461], [-3.638, 8.959, 22.502], [-7.244, 5.317, 22.511], [-2.162, 4.819, 22.48], [-1.471, 7.395, 22.479], [0.722, 5.818, 22.42], [-2.878, 2.224, 22.472], [-6.56, 7.881, 22.405], [2.921, 4.288, 22.521]]}, "structure_relaxed_in_r2scan": {"lattice_angstrom": [[4.37, 6.18, 0.0], [-8.74, 6.18, 0.0], [-0.087, 1.833, 40.781]], "species": ["Al", "Al", "Al", "Al", "Al", "Al", "Ru", "Ru", "Ru", "Ru", "Ru", "Ru", "Al", "Al", "Al", "Al", "Al", "Al", "Al", "Al", "Ru", "Ru", "Sb", "Al", "Al", "Sb", "Sb", "Al", "Al", "Sb", "Al", "Al", "Sb", "Sb", "Sb", "Al", "Sb", "Sb", "Al", "Al", "Al", "Al", "Al", "Sb", "Sb", "Sb", "Al", "Al", "Al", "Sb", "Sb", "Sb", "Al", "Al", "Al", "Sb", "Sb", "Sb", "Al", "Al", "Al", "Sb", "Sb", "Sb", "Al", "Al", "Al", "Sb", "Sb", "Sb", "Al", "Al", "Al", "Sb", "Sb", "Sb", "Sb", "Sb", "Al", "Al", "Al", "Sb", "Al", "Al", "Sb", "Sb", "Sb", "Al", "Sb", "Sb", "Sb", "Al", "Al", "Al", "Al", "Ru", "Ru", "Ru", "Ru", "Ru", "Al", "Al", "Ru", "Al", "Al", "Al", "Al", "Ru", "Ru", "Al", "Al", "Al", "Ru", "Ru", "Ru", "Al", "Al", "Al", "Ru", "Ru", "Al", "Ru", "Al", "Ru", "Al", "Ru", "Al", "Ru", "Al", "Ru", "Al", "Ru", "Al", "Ru", "Al", "Ru", "Al", "Ru", "Al", "Ru", "Al", "Ru", "Al", "Ru", "Al", "Ru", "Al", "Ru", "Al", "Ru", "Al", "Ru", "Al", "Ru", "Al"], "cartesian_positions_angstrom": [[-5.147, 6.564, -16.423], [-1.948, 7.681, -16.356], [2.154, 4.443, -16.369], [-0.608, 3.528, -16.338], [0.869, 8.643, -16.316], [-3.432, 11.729, -16.329], [0.106, 6.076, -16.267], [-7.249, 8.082, -16.17], [3.072, 6.998, -16.155], [-1.281, 10.209, -16.136], [-2.838, 5.186, -16.073], [-4.18, 9.152, -15.989], [-3.639, 7.006, -14.386], [1.49, 6.598, -14.374], [-5.839, 8.612, -14.327], [-1.214, 5.26, -14.324], [-5.099, 11.214, -14.29], [-0.488, 2.0, -14.171], [-4.168, 4.228, -14.164], [-2.597, 9.748, -14.134], [0.975, 4.122, -14.009], [-6.043, 6.068, -13.859], [-2.851, 2.318, -12.388], [-3.537, 11.771, -12.283], [0.276, 5.822, -12.122], [-7.271, 8.219, -12.105], [-2.168, 7.531, -12.064], [-4.582, 6.054, -11.956], [-2.236, 3.157, -9.9], [-4.296, 10.806, -9.889], [-2.198, 9.151, -9.842], [2.201, 3.162, -9.779], [0.002, 4.68, -9.745], [-4.459, 4.634, -9.716], [-2.165, 1.566, -7.708], [-4.354, 12.35, -7.678], [-6.56, 7.745, -7.644], [-2.198, 7.696, -7.618], [0.012, 6.221, -7.598], [-4.402, 6.201, -7.592], [-2.185, 9.27, -5.463], [-6.555, 9.27, -5.463], [-2.185, 3.09, -5.463], [-4.37, 4.635, -5.463], [-4.37, 10.816, -5.463], [0.0, 4.635, -5.463], [-4.37, 6.18, -3.278], [-4.37, 12.361, -3.278], [0.0, 6.18, -3.278], [-2.185, 7.725, -3.278], [-6.555, 7.725, -3.278], [2.185, 7.725, -3.278], [-2.185, 9.27, -1.092], [-6.555, 9.27, -1.092], [-2.185, 3.09, -1.092], [-4.37, 4.635, -1.092], [-4.37, 10.816, -1.092], [0.0, 4.635, -1.092], [-4.37, 6.18, 1.092], [-8.74, 6.18, 1.092], [0.0, 6.18, 1.092], [-2.185, 7.725, 1.092], [-6.555, 7.725, 1.092], [2.185, 7.725, 1.092], [-2.185, 9.27, 3.278], [-6.555, 9.27, 3.278], [-2.185, 3.09, 3.278], [-4.37, 4.635, 3.278], [-4.37, 10.816, 3.278], [0.0, 4.635, 3.278], [-4.37, 6.18, 5.463], [-8.74, 6.18, 5.463], [0.0, 6.18, 5.463], [-2.185, 7.725, 5.463], [-6.555, 7.725, 5.463], [2.185, 7.725, 5.463], [-4.344, 10.753, 7.576], [-0.034, 4.598, 7.618], [2.17, 3.1, 7.646], [-2.13, 9.276, 7.639], [-2.223, 3.087, 7.646], [-4.352, 4.689, 7.681], [-0.004, -0.015, 9.669], [-0.068, 6.143, 9.78], [2.148, 7.688, 9.842], [-6.53, 7.747, 9.863], [-2.128, 7.855, 9.88], [-4.265, 6.21, 9.91], [-4.393, 11.004, 11.994], [-0.285, 4.623, 12.01], [-3.807, 4.571, 12.001], [-2.051, 9.229, 12.231], [2.041, 6.643, 12.332], [0.7, 1.899, 12.335], [-5.295, 8.327, 12.353], [-2.136, 4.806, 13.997], [-0.627, 0.606, 14.038], [-3.653, 8.991, 14.069], [-5.048, 3.734, 14.133], [0.695, 5.897, 14.175], [-1.463, 7.378, 14.289], [-4.368, 6.386, 14.263], [-6.565, 7.928, 14.302], [-7.132, 5.361, 14.328], [-2.856, 2.24, 14.355], [2.773, 4.276, 14.385], [0.024, 3.277, 14.475], [-2.91, 6.872, 16.254], [-4.347, 10.98, 16.267], [-3.595, 4.299, 16.246], [2.216, 6.366, 16.257], [-2.167, 9.435, 16.261], [0.01, 7.906, 16.314], [-1.447, 2.738, 16.33], [-5.777, 5.818, 16.328], [-0.756, 5.346, 16.281], [-5.04, 8.429, 16.308], [0.704, 1.167, 16.32], [1.459, 3.815, 16.418], [-6.539, 7.905, 18.333], [2.988, 4.302, 18.395], [-2.185, 4.809, 18.327], [-1.452, 7.375, 18.358], [-0.734, 0.684, 18.338], [-0.015, 3.257, 18.408], [-3.597, 8.928, 18.341], [-7.289, 5.322, 18.367], [-5.083, 3.787, 18.346], [-4.332, 6.37, 18.364], [0.747, 5.843, 18.341], [-2.91, 2.236, 18.384], [-5.812, 5.847, 20.423], [-5.054, 8.425, 20.389], [-1.451, 2.744, 20.441], [-0.74, 5.314, 20.376], [-4.339, 10.991, 20.452], [0.705, 1.192, 20.378], [-2.898, 6.875, 20.43], [-2.174, 9.444, 20.409], [0.008, 7.891, 20.436], [-3.606, 4.305, 20.393], [1.483, 3.779, 20.429], [2.222, 6.355, 20.408], [-5.046, 3.808, 22.436], [-4.335, 6.378, 22.496], [-0.699, 0.636, 22.505], [0.006, 3.247, 22.469], [-3.633, 8.971, 22.493], [-7.238, 5.32, 22.521], [-2.165, 4.821, 22.484], [-1.482, 7.401, 22.483], [0.721, 5.806, 22.404], [-2.873, 2.227, 22.472], [-6.566, 7.889, 22.391], [2.92, 4.29, 22.527]]}}], "notes_on_the_results": {"notes": ["the search could add or remove atoms at the chemical potentials given, as if from a reservoir, and the interface energy includes what that gained; had the two crystals been their only source, with pure elements left over, the same cells would give 0.98 J/m², or less if those elements reacted in turn"]}, "run_times": ["structure search with the learned potential PET-MAD, 3 runs (106 to 155 atoms): 593 to 699 s each on 16 vCPUs (AMD EPYC).", "r²SCAN relaxation in our DFT code, 3 runs (106 to 155 atoms): 65 to 185 s each on 16 vCPUs (AMD EPYC, Intel Xeon).", "r²SCAN single point in our DFT code (112 atoms): 326 s on 16 vCPUs (AMD EPYC).", "r²SCAN single point in our DFT code, 2 runs (106 to 155 atoms): 167 to 455 s each on 16 vCPUs (AMD EPYC)."]}